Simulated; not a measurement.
{"formula": "La2ZnGa", "space_group": "P4/mmm", "property": "plasma frequency and Fermi velocity", "method": {"name": "r²SCAN", "program": "The DFT code and BoltzTraP2 26.3.1", "known_error": "In our tests on 28 metals, its plasma frequencies missed the measured ones by 13% in the median and were mostly too high, most of all in the magnets Fe and FeSn, at 1.7 and 2.6 times the measured."}, "notes": ["BoltzTraP2 interpolated the bands from 2964 irreducible k-points. The sums over the Fermi surface are at 300 K, without spin–orbit coupling. The plasma frequency is Drude's, unscreened. All electrons are taken to have one mean free path λ, which isn't calculated. Correlations that make electrons heavier are left out."], "caution": "The crystal's structure or ground state is in some doubt; see the notes after the results.", "values": {"plasma_frequency_eV": 3.17, "rms_fermi_velocity_1e5_m_per_s": 2.86, "resistivity_times_mean_free_path_1e-16_ohm_m2": 16.0, "lowest_plasma_frequency_eV": 2.88, "highest_plasma_frequency_eV": 3.68, "resistivity_times_mean_free_path_along_best_axis_1e-16_ohm_m2": 13.0, "resistivity_times_mean_free_path_along_worst_axis_1e-16_ohm_m2": 18.0}, "structure": {"cell": {"a": 5.325, "c": 3.769}, "sites": [["La", "2e", 0, 0.5, 0.5], ["Zn", "1a", 0, 0, 0], ["Ga", "1c", 0.5, 0.5, 0]], "relaxed_in": "r²SCAN", "starting_structure": "a calculated one from the Alexandria database"}, "ground_state": {"method": "r²SCAN", "program": "dft", "energy_above_hull_meV_per_atom": 37, "magnetic_order": "none"}, "notes_on_the_results": {"notes": ["The plasma frequency is 2.88 eV in the ab plane and 3.68 along c, with a root mean square of 3.17. On their own k-mesh, these sums have 1.25 states per eV and atom at the Fermi level.", "The resistivity times λ is 18.0 × 10⁻¹⁶ Ω m² in the ab plane and 13.0 along c, with a harmonic mean of 16.0.", "The remaining notes are on the crystal's structure and ground state.", "Another structure of this formula, one from the Materials Project in space group Fm-3m, lies 12 meV per atom below the crystal."]}, "run_times": {"this_property": ["r²SCAN single point with band energies, 7 runs (4 atoms, 432 k-points): from 9 s (bands at 80 k-points) to 19 s (bands at 195 k-points) on 4 vCPUs (AMD EPYC), summing to 1.9 min.", "r²SCAN single point with band energies, 2 runs (4 atoms, 432 k-points): 9 s (bands at 1,170 k-points) and 26 s (bands at 2,964 k-points) on 16 vCPUs (AMD EPYC).", "BoltzTraP2, band interpolation and Boltzmann transport, 5 runs (4 atoms): from 5 s (5 bands, 80 irreducible k-points) to 63 s (6 bands, 2,964 irreducible k-points) on 4 vCPUs (Intel Xeon), summing to 96 s.", "Together these used 23 vCPU-minutes."]}}